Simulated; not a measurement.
{"formula": "KTlAgCl6", "space_group": "C2", "property": "magnetic ordering temperature, exchange couplings and magnons", "method": {"name": "r²SCAN+rVV10 fit to collinear orders' energies, with a classical Monte Carlo", "program": "The DFT code and UppASD 6.0.2", "known_error": "Our tests had too few crystals with such spins to give its error."}, "notes": ["These values belong to the calculated collinear order, which may well not be the real one, and another order would have others.", "The couplings are from the energies of collinear orders, with the relaxed crystal held. 16 runs were made, in cells of up to 36 atoms. The k-meshes have 18 to 48 points.", "The Curie–Weiss temperature is much rougher than an ordering temperature, and can have the wrong sign where couplings compete.", "With the same couplings, quantum spins S would have mean-field and Curie–Weiss temperatures (S + 1)/S times as large as these classical ones.", "The values leave out spin–orbit coupling.", "The remaining notes are on the crystal's structure and ground state.", "Without a U, the gap in r²SCAN+rVV10 of a compound with moments on an open d shell can be several times too narrow.", "r²SCAN+rVV10 can choose the wrong magnetic order, or give one to a crystal that really has none."], "caution": "Some of these results are doubtful; see the notes after them.", "values": {"neel_temperature_K": null}, "structure": {"cell": {"a": 7.087, "b": 11.071, "c": 6.623, "beta": 95.31}, "sites": [["K", "2a", 0, 0, 0], ["Tl", "2b", 0, 0.6651, 0.5], ["Ag", "2b", 0, 0.3176, 0.5], ["Cl", "4c", 0.1237, 0.48, 0.7292], ["Cl", "4c", 0.1803, 0.8001, 0.7527], ["Cl", "4c", 0.1881, 0.1645, 0.7015]], "relaxed_in": "r²SCAN+rVV10", "starting_structure": "a calculated one from the Alexandria database"}, "ground_state": {"method": "r²SCAN+rVV10", "program": "dft", "energy_above_hull_meV_per_atom": 34, "magnetic_order": "antiferromagnetic", "kind_of_order_is_decided_in_this_method": false}, "notes_on_the_results": {"notes": ["The fit is too poor for any of the figures below to be given as a value. Such a misfit comes from couplings of more than two spins, from orbitals that are filled differently in different orders, or from longer couplings than could be fitted.", "They are fitted to E = −Σ J e·e over pairs of unit vectors, so a positive J favours parallel spins. There are 5 couplings, out to 9.2 Å, which take in those of longer bonds. Of the couplings, 3 are too small to tell from none, and taken as none. The fit misses the energies by 0.14 meV per spin, where those energies span 1.1 meV per spin. The spins are Ag 1.0 μB, by the orders' net moments. Divalent silver is like divalent copper, for which KCuF₃ came out over four times too warm, and it has hardly been tested here.", "The chief couplings in meV, each with the first atom's number of such neighbours and how their spins lie: Ag–Ag −0.13 (2 at 6.62 Å, parallel), −0.20 (4 at 9.09 Å, opposed).", "All of one atom's couplings add up to: Ag +0.53 meV. In such a sum each counts as positive where it favours this order. In the model, parallel spins lie 0.80 meV per spin above this order, with the structure held.", "Cooled in UppASD, the model ends in another collinear order, 0.26 meV per spin below this order. That gain is 49.9% of the cooled state's energy. In that state the Ag–Ag pairs at 6.62 Å that are parallel in this order have a mean cosine of −1.00. The gain is under twice what the fit misses its own energies by, so it doesn't show which state is really lower.", "In a classical Monte Carlo (UppASD) the cooled state orders at 2.9 K, against 4.1 K in mean field. That state isn't the collinear order that was calculated. The order's stiffness depends on distant couplings, which stand in for all longer ones, so the Monte Carlo's figure is rough. The Curie–Weiss temperature is −4.1 K for these classical spins.", "The remaining notes are on the crystal's structure and ground state.", "The magnetic order is undecided, since the lowest states are too close to rank with confidence.", "The gap depends on the order: in r²SCAN+rVV10 and on the same k-points, another state, with a net moment of 1.0 μB per formula unit, has a gap that is 0.11 eV narrower."]}, "run_times": {"this_property": ["r²SCAN+rVV10 single point, 16 runs (spin-polarised): from 14 s (18 atoms, 45 k-points) to 66 s (36 atoms, 24 k-points) on 16 vCPUs, summing to 7.5 min.", "UppASD, classical Heisenberg Monte Carlo temperature scan with the model's ground state (2 spins and 6 couplings per cell, supercells of some thousands of spins): 31 s on 16 vCPUs (AMD EPYC).", "Together these used 2.1 vCPU-hours."]}}